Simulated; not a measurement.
{"formula": "LaMn2PN", "space_group": "Cmcm", "property": "relaxed structure and formation energy", "method": {"name": "r²SCAN", "program": "dft", "known_error": "On magnetic metals in our tests, it missed measured formation enthalpies by 0.08 eV per atom and volumes by 2% on average. Its competing phases and elements may have used any of our builds. Put on one zero, their energies agreed within 0.13 meV per atom in nine of ten, but about one magnetic run in fifty ended in another state."}, "notes": ["A learned potential took the relaxation's first steps, and DFT finished it. No distortion of lower symmetry was looked for, except any that an order of spins or orbitals brings, so the crystal may be unstable against one.", "The hull is built from a list of measured and predicted phases of these elements, in the same method. Most of those were relaxed by a learned potential and then loosely by DFT, which in a few left the potential's cell as it was.", "In our tests the cohesive energies of 22 transition metals missed by 0.4 eV per atom on average, and a compound carries its elements' errors in proportion.", "The states at the Fermi level are averaged over about 0.1 eV.", "Our list of phases has no other structure of this formula, so none was compared.", "r²SCAN can give a metal moments that are too large, or that the real one lacks, and can choose the wrong order.", "r²SCAN's large moments on Mn made several metals' volumes over 5% too large in our tests."], "values": {"formation_energy_eV_per_atom": -1.099, "energy_above_hull_meV_per_atom": 0, "cohesive_energy_eV_per_atom": 4.81, "band_gap_eV": 0.0, "states_at_fermi_level_per_eV_per_atom": 0.42, "unenhanced_sommerfeld_coefficient_mJ_per_K2_per_mol_of_atoms": 0.98, "density_g_per_cm3": 6.27, "volume_Å3_per_atom": 15.56, "magnetic_order": "antiferromagnetic", "kind_of_order_is_decided_in_this_method": true, "net_moment_μB_per_formula_unit": 0.0, "dimensions_of_bonding": 3, "is_polar": false, "nearest_neighbours_Å": {"Mn–N": 1.93, "Mn–P": 2.48, "La–N": 2.65}, "neighbours": {"La": "4 N at 2.65 Å, 3 P (2 at 3.16 and 1 at 3.17 Å), 10 Mn (4 at 3.24, 4 at 3.33 and 2 at 3.63 Å) and 4 La (2 at 3.74 and 2 at 3.76 Å)", "Mn": "1 N at 1.93 Å, 3 P (2 at 2.48 and 1 at 2.49 Å), 3 Mn (1 at 2.80 and 2 at 2.82 Å) and 4 La (2 at 3.24 and 2 at 3.33 Å) [MnNP₃ tetrahedron, angles 99 to 116°]", "P": "6 Mn (4 at 2.48 and 2 at 2.49 Å) and 3 La (2 at 3.16 and 1 at 3.17 Å)", "N": "2 Mn at 1.93 Å (180° apart) and 4 La at 2.65 Å"}, "lowest_mixture_of_other_formulas": [{"formula": "LaP", "space_group": "Fm-3m", "share_of_atoms": 0.4, "formation_energy_eV_per_atom": -1.823, "structure_is_from": "the Materials Project"}, {"formula": "Mn3N2", "space_group": "I4/mmm", "share_of_atoms": 0.4, "formation_energy_eV_per_atom": -0.585, "structure_is_from": "the Materials Project"}, {"formula": "Mn4N", "space_group": "Pm-3m", "share_of_atoms": 0.2, "formation_energy_eV_per_atom": -0.31, "structure_is_from": "the Materials Project"}], "energy_above_that_mixture_meV_per_atom": -74}, "structure": {"cell": {"a": 3.76, "b": 11.422, "c": 7.245}, "sites": [["La", "4c", 0, 0.4588, 0.25], ["Mn", "8f", 0, 0.1654, 0.0571], ["P", "4c", 0, 0.7361, 0.25], ["N", "4a", 0, 0, 0]], "relaxed_in": "r²SCAN", "before_relaxation": {"source": "a calculated one from the Alexandria database", "space_group": "Cmcm", "cell": {"a": 3.771, "b": 10.628, "c": 6.948}, "sites": [["La", "4c", 0, 0.4549, 0.25], ["Mn", "8f", 0, 0.1704, 0.0569], ["P", "4c", 0, 0.7309, 0.25], ["N", "4a", 0, 0, 0]]}}, "notes_on_the_results": {"notes": ["Through its 3 P and 4 N, La shares faces with 2 La, edges with 2 La and 10 Mn, and corners with 8 La and 6 Mn. Through its 3 P and 1 N, Mn shares edges with 5 La and 3 Mn, and corners with 3 La and 10 Mn (Mn–P/N–Mn 99 to 180°).", "The formation energy is relative to double hcp La, antiferromagnetic δ-Mn (lower in r²SCAN than its usual form), black P (measured enthalpies usually start from red P or else from white P, which lies higher) and N₂ molecules.", "The relaxed crystal is itself among the listed phases, one from Alexandria."]}, "run_times": {"relaxation_and_ground_state": ["The learned potential PET-OMat, first guess at the structure, which DFT may not use (10 atoms): 13 s on 4 vCPUs (AMD EPYC).", "r²SCAN single point, 8 runs (10 atoms): from 12 s (72 k-points, spin-polarised) to 45 s (288 k-points, spin-polarised, light settings) on 4 vCPUs (AMD EPYC), summing to 3.5 min.", "r²SCAN single point, 15 runs (spin-polarised): from 10 s (10 atoms, 288 k-points, light settings) to 29 s (20 atoms, 400 k-points) on 16 vCPUs, summing to 4.0 min.", "r²SCAN relaxation, 5 runs (spin-polarised): from 14 s (10 atoms, 240 k-points, 4 steps) to 31 s (20 atoms, 120 k-points, 7 steps) on 16 vCPUs (AMD EPYC), summing to 1.8 min.", "r²SCAN single point with band energies (20 atoms, 400 k-points, bands at 150 k-points, spin-polarised): 73 s on 16 vCPUs (AMD EPYC).", "Together these used 2.1 vCPU-hours."]}}